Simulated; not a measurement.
{"guest": "Ga", "face": "RhAl(110)", "about": "Ga in place of Al, from the face inwards. That bears on whether it gathers at the face of a growing film of RhAl, or is buried in it. The face was cut from the crystal with a = 2.99 Å, with Al and Rh outermost.", "method": "Plane-wave PAW DFT in VASP 6.6.1, with its usual datasets at 450 eV. rev-vdW-DF2 made the structures, from the proposals of the learned potential PET-MAD. RPBE, BEEF-vdW and r²SCAN+rVV10 are single points on those, with all lengths scaled to each one's own lattice. The face is an ideal one, in a small cell with no other defect, and energies are electronic unless they say otherwise. The slab is Al36Rh36, 10.7 Å thick with its lowest 24 atoms held, in a cell of 0.76 nm² by 24.1 Å. Its k-mesh is 3×3 for structures and 4×4 shifted for energies, which are extrapolated from a Gaussian smearing of 0.2 eV, and have a dipole correction. The slab's runs have no spin, and each state was tested for a magnet from one start in rev-vdW-DF2. Against rev-vdW-DF2's, lengths are +1.1% in RPBE, +0.7% in BEEF-vdW, -0.5% in r²SCAN+rVV10. The guest is counted from GaH3 less 3/2 H2, in the gas, and the atom that it replaces from solid Al, which needn't be in equilibrium with this compound.", "search": "One Al atom was replaced in each of 3 of its planes. At each site, PET-MAD relaxed 32 starts up to 1.5 Å off the site, and DFT the lowest one or two that stayed within 2.4 Å of it and left the other atoms on theirs. Any structure in which whole planes of the film had slid was set aside, even if lower, since these values are for the unfaulted film. The guest may be lower between the atoms, on top of the face, or where a neighbour has filled the site, none of which is sought here, and nor is any barrier.", "known_errors": ["Our check against measurements, mostly quoted ones, had only lone atoms in pure metals, with no halogen and only two on a lattice site. It added the interstitials' zero-point energies. For the deepest H's energy against the enthalpy of solution in the bulk, in 14 cases (H), rev-vdW-DF2 was off by a mean 0.11 eV (24% of their mean size), and by 21% in the changes between them, which met our mark. The first figure is 42% in RPBE, 52% in BEEF-vdW and 23% in r²SCAN+rVV10. For the face's state against the deepest, beside the enthalpy of segregation, in 15 cases (C, S, Si and H), rev-vdW-DF2 was off by a mean 0.29 eV (23% of their mean size), and by 56% in the changes between them, which missed our mark. The first figure is 25% in RPBE, 25% in BEEF-vdW and 30% in r²SCAN+rVV10. Those on a lattice site were off by 0.70 eV (50%) and 0.75 eV (79%), against measurements that we had marked beforehand as weak.", "In random samples, the differences between a case's states and tops moved by a mean 0.01 eV (1% of their mean size) and at most 0.10 eV, in 174 cases, with two more k-points each way in rev-vdW-DF2. Lone atoms' formation energies then moved by a mean 0.01 eV (1% of their mean size) and at most 0.14 eV, in 171 cases. The Bader charges' grid wasn't tested.", "Our DFT code, a second code with its own datasets, differed on the energies between states and tops by a mean 0.02 eV (1% of their mean size) and at most 0.14 eV, in 122 cases, and in r²SCAN+rVV10 by a mean 0.02 eV (1% of their mean size) and at most 0.15 eV, in 122 cases. It didn't repeat the formation energies.", "On lattice sites, a larger slab moved those differences in rev-vdW-DF2 by a mean 0.11 eV (13% of their mean size) and at most 0.53 eV, in 18 cases, and the formation energies by a mean 0.09 eV (5% of their mean size) and at most 0.59 eV, in 20 cases.", "Between the atoms, a larger slab moved those differences in rev-vdW-DF2 by a mean 0.08 eV (4% of their mean size) and at most 0.37 eV, in 9 cases, and the formation energies by a mean 0.05 eV (4% of their mean size) and at most 0.20 eV, in 9 cases.", "With three times the starts, on the same potential, 1 of 119 states and 1 of 15 tops were new or over 0.05 eV lower."], "sites": [{"site_under_the_outermost_atoms_Å": 0.0, "the_guest_lies": "in the site", "formation_energy_eV": {"rev-vdW-DF2": -1.18, "RPBE": -0.89, "BEEF-vdW": -1.12, "r²SCAN+rVV10": -1.22, "range": "0.33 eV, 30% of their mean size", "signs": "agree"}, "energy_over_that_at_4.3_Å_eV": {"rev-vdW-DF2": -0.53, "RPBE": -0.59, "BEEF-vdW": -0.61, "r²SCAN+rVV10": -0.51, "range": "0.10 eV, 18% of their mean size", "signs": "agree"}, "in_rev-vdW-DF2": {"move_off_the_site_Å": 0.14, "height_over_the_clean_face's_outermost_atoms_Å": 0.14, "nearest_neighbours_Å": {"Rh": [2.6, 2.6, 2.61, 2.61, 2.83, 2.83], "Al": [2.99, 2.99, 3.14, 3.14]}, "bader_charge_e": 0.37, "largest_move_of_a_film_atom_Å": 0.02, "it_and_its_neighbours_Å": "Ga 0.00 0.00 0.14; Rh -2.49 0.70 -0.19; Rh 2.49 -0.70 -0.19; Rh -1.50 -2.11 -0.19; Rh 1.50 2.11 -0.19; Rh -0.50 1.41 -2.26; Rh 0.50 -1.41 -2.26; Al -1.00 2.82 -0.02; Al 1.00 -2.82 -0.02; Al 1.99 0.70 -2.19; Al -1.99 -0.70 -2.19"}}, {"site_under_the_outermost_atoms_Å": 2.2, "the_guest_lies": "in the site", "formation_energy_eV": {"rev-vdW-DF2": -0.68, "RPBE": -0.33, "BEEF-vdW": -0.53, "r²SCAN+rVV10": -0.74, "range": "0.41 eV, 72% of their mean size", "signs": "agree"}, "energy_over_that_at_4.3_Å_eV": {"rev-vdW-DF2": -0.04, "RPBE": -0.02, "BEEF-vdW": -0.03, "r²SCAN+rVV10": -0.03, "range": "0.02 eV, of values near zero", "signs": "too near zero to tell"}, "in_rev-vdW-DF2": {"move_off_the_site_Å": 0.01, "height_over_the_clean_face's_outermost_atoms_Å": -2.19, "nearest_neighbours_Å": {"Rh": [2.5, 2.5, 2.59, 2.59, 2.59, 2.59, 2.62, 2.62], "Al": [3.0, 3.0, 3.0, 3.0]}, "bader_charge_e": 0.57, "largest_move_of_a_film_atom_Å": 0.02, "it_and_its_neighbours_Å": "Ga 0.00 0.00 -2.19; Rh 0.50 -1.41 -0.19; Rh -0.50 1.41 -0.19; Rh -2.49 0.71 -2.26; Rh 2.49 -0.71 -2.26; Rh 1.50 2.12 -2.26; Rh -1.50 -2.12 -2.26; Rh -0.50 1.41 -4.34; Rh 0.50 -1.41 -4.34; Al 1.00 -2.83 -2.18; Al -1.00 2.83 -2.18; Al 2.00 0.71 -4.32; Al -2.00 -0.71 -4.32"}}, {"site_under_the_outermost_atoms_Å": 4.3, "the_guest_lies": "in the site", "formation_energy_eV": {"rev-vdW-DF2": -0.65, "RPBE": -0.3, "BEEF-vdW": -0.51, "r²SCAN+rVV10": -0.71, "range": "0.41 eV, 76% of their mean size", "signs": "agree"}, "in_rev-vdW-DF2": {"move_off_the_site_Å": 0.0, "height_over_the_clean_face's_outermost_atoms_Å": -4.31, "nearest_neighbours_Å": {"Rh": [2.55, 2.55, 2.59, 2.59, 2.59, 2.59, 2.6, 2.6], "Al": [3.0, 3.0, 3.01, 3.01, 3.01, 3.01]}, "bader_charge_e": 0.56, "largest_move_of_a_film_atom_Å": 0.02, "it_and_its_neighbours_Å": "Ga 0.00 0.00 -4.31; Rh 0.50 -1.41 -2.25; Rh -0.50 1.41 -2.25; Rh -2.49 0.71 -4.33; Rh 2.49 -0.71 -4.33; Rh 1.50 2.12 -4.33; Rh -1.50 -2.12 -4.33; Rh 0.50 -1.41 -6.44; Rh -0.50 1.41 -6.44; Al 1.00 -2.83 -4.31; Al -1.00 2.83 -4.31; Al 2.00 0.71 -6.44; Al -2.00 -0.71 -6.44; Al -2.00 -0.71 -2.17; Al 2.00 0.71 -2.17"}}], "run_times": ["rev-vdW-DF2 single points on a crystal at several volumes in VASP, 2 runs (1 to 2 atoms): 364 to 419 s each on 16 vCPUs (AMD EPYC).", "RPBE single points on a crystal at several volumes in VASP, 2 runs (1 to 2 atoms): 19 to 27 s each on 16 vCPUs (AMD EPYC).", "BEEF-vdW single points on a crystal at several volumes in VASP, 2 runs (1 to 2 atoms): 347 to 402 s each on 16 vCPUs (AMD EPYC).", "r²SCAN+rVV10 single points on a crystal at several volumes in VASP, 2 runs (1 to 2 atoms): 100 to 111 s each on 16 vCPUs (AMD EPYC).", "a search with the learned potential PET-MAD, 4 runs (72 atoms): 47 to 61 s each on 16 vCPUs (AMD EPYC, Intel Xeon).", "rev-vdW-DF2 relaxation of a slab in VASP, with the learned potential PET-MAD choosing the steps, 5 runs (72 atoms): 781 to 1,335 s each on 16 vCPUs (AMD EPYC, Intel Xeon).", "rev-vdW-DF2 single point on a slab in VASP, with Bader's charges by critic2, 4 runs (72 atoms): 408 to 730 s each on 16 vCPUs (AMD EPYC, Intel Xeon).", "RPBE, BEEF-vdW and r²SCAN+rVV10 single points on a slab in VASP, 4 runs (72 atoms): 2,337 to 5,089 s each on 16 vCPUs (AMD EPYC, Intel Xeon).", "rev-vdW-DF2 test for spin in VASP, 4 runs (72 atoms): 2,774 to 9,857 s each on 16 vCPUs (AMD EPYC, Intel Xeon).", "rev-vdW-DF2 relaxation of a molecule, and its single points in four functionals, in VASP, 2 runs (2 to 4 atoms): 132 to 321 s each on 16 vCPUs (AMD EPYC)."]}